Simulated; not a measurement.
{"material": "amorphous Al₀.₆La₀.₄O₁.₅ on GaN", "family": "amorphous insulators on GaN and silicon carbide", "design": {"channel": "GaN", "host": "Al", "guest": "La", "share": 0.4, "nitrogen": 0}, "what": "one periodic stack of amorphous Al₀.₆La₀.₄O₁.₅ and GaN(0001), with two interfaces", "formula": "Al28Ga120La18H18N120O78", "method": "Quenched from the melt with the learned potential PET-MAD, and partly relaxed in r²SCAN with the channel's inner planes held. The barriers use this stack's line-up, HSE06 edges for the channel, and dielectric-dependent PBE0 edges for the vibrating glass. The channel is two mirrored halves, whose backs are capped with hydrogen and face each other across a gap.", "check_against_measurements": {"summary": "Barriers for holes were compared with 18 photoemission values from three groups, mostly of simple oxides on GaN. A change of insulator within one group's values was 0.63 eV off, against 1.03 eV for predicting no change, but among the metal oxides alone it was hardly better than predicting no change. Barriers for electrons failed the same check (1.6 eV off, no better than no change), and oxynitrides, the interface's own dipole and the other properties are unchecked.", "properties": {"barrier for holes": {"bar": "missed, with an error in a change of 0.63 eV, where 0.5 was allowed and predicting no change gives 1.03", "least_change_taken_as_resolved": "0.65 eV"}}, "failed": {"barrier for electrons": "an error in a change of 1.63 eV, against a bar of 0.50 and 1.60 for predicting no change"}}, "known_limit": "Against 12 measured cases on GaN and SiC, ten of this method's conduction edges were within about 0.8 eV, as often high as low. MgO's was about 3 eV too low, and that of an oxide of Al and Ti 1.5 eV too high. So a change in the barrier for electrons between insulators was no better than predicting none.", "caveats": ["By our own rule, a cell is partly crystallised if its cations' strongest Bragg peak is over half a perfect crystal's. Glassy ones have 0.15 to 0.4 of it, and some lie between.", "The hybrid's gaps of these glasses can miss those of real films by about 2 eV either way. Silica's is 9.9 eV against a measured 8.9 (Afanas'ev and Stesmans, 2000), and MgO's barriers on GaN are 2.3 eV for holes and 0.1 for electrons, against a measured 1.2 and 2.8 (Supardan and colleagues, 2019)."], "against_photoemission": "This very pair wasn't compared. In the check's Al₂O₃ on GaN, the insulator's conduction edge over the channel's valence edge is 0.13 eV above the median of 3 series of measurements (whose values span 0.8 eV), and the barrier for holes is within 0.1 eV of the median of 2 series of measurements (whose values span 0.8 eV). In the check's Al₀.₆₄Ti₀.₃₆O₁.₆₈ on GaN, the insulator's conduction edge over the channel's valence edge is 1.55 eV above one group's measured value, and the barrier for holes is 0.66 eV above one group's measured value. This design may miss by another amount.", "quench_ps": 13.8, "partly_crystallised": false, "strongest_bragg_peak_of_the_cations": 0.173, "barriers_ev": {"electrons": 2.41, "holes": 0.758}, "r2scan_gap_at_one_k_point_ev": 2.21, "largest_force_left_ev_angstrom": 0.034, "structure_from_learned_potential": {"lattice_angstrom": [[9.567, 5.524, 0.0], [-9.567, 5.524, 0.0], [0.0, 0.0, 47.455]], "sites_fractional": [["Ga", 0.9997, 0.5005, 0.5891], ["Ga", 0.1711, 0.8366, 0.5925], ["Ga", 0.0013, 0.0024, 0.59], ["Ga", 0.1696, 0.3359, 0.589], ["Ga", 0.3405, 0.6727, 0.5929], ["Ga", 0.333, 0.166, 0.5882], ["Ga", 0.499, 0.5005, 0.5914], ["Ga", 0.6701, 0.8362, 0.5903], ["Ga", 0.5017, 0.9988, 0.5898], ["Ga", 0.665, 0.334, 0.5893], ["Ga", 0.8336, 0.6646, 0.5941], ["Ga", 0.8351, 0.1704, 0.5897], ["N", 0.1704, 0.6693, 0.5791], ["N", 0.3337, 0.999, 0.5766], ["N", 0.1662, 0.1661, 0.5762], ["N", 0.3359, 0.5052, 0.5776], ["N", 0.5041, 0.8341, 0.5769], ["N", 0.499, 0.3334, 0.5769], ["N", 0.6702, 0.6689, 0.5787], ["N", 0.8357, 0.0036, 0.5775], ["N", 0.6679, 0.1681, 0.5773], ["N", 0.8329, 0.5019, 0.5769], ["N", 0.0004, 0.8327, 0.5799], ["N", 0.0016, 0.3343, 0.5768], ["Ga", 0.1682, 0.6677, 0.5371], ["Ga", 0.333, 0.9992, 0.536], ["Ga", 0.1664, 0.1664, 0.5356], ["Ga", 0.3344, 0.5016, 0.5366], ["Ga", 0.5002, 0.8328, 0.5362], ["Ga", 0.5, 0.3338, 0.5359], ["Ga", 0.6676, 0.6668, 0.5371], ["Ga", 0.8334, 0.0003, 0.5361], ["Ga", 0.6666, 0.1667, 0.536], ["Ga", 0.8332, 0.501, 0.5362], ["Ga", 0.9998, 0.8323, 0.5373], ["Ga", 0.0002, 0.3334, 0.5358], ["N", 0.0, 0.5, 0.523], ["N", 0.1667, 0.8333, 0.523], ["N", 0.0, 0.0, 0.523], ["N", 0.1667, 0.3333, 0.523], ["N", 0.3333, 0.6667, 0.523], ["N", 0.3333, 0.1667, 0.523], ["N", 0.5, 0.5, 0.523], ["N", 0.6667, 0.8333, 0.523], ["N", 0.5, 0.0, 0.523], ["N", 0.6667, 0.3333, 0.523], ["N", 0.8333, 0.6667, 0.523], ["N", 0.8333, 0.1667, 0.523], ["Ga", 0.0, 0.5, 0.4818], ["Ga", 0.1667, 0.8333, 0.4818], ["Ga", 0.0, 0.0, 0.4818], ["Ga", 0.1667, 0.3333, 0.4818], ["Ga", 0.3333, 0.6667, 0.4818], ["Ga", 0.3333, 0.1667, 0.4818], ["Ga", 0.5, 0.5, 0.4818], ["Ga", 0.6667, 0.8333, 0.4818], ["Ga", 0.5, 0.0, 0.4818], ["Ga", 0.6667, 0.3333, 0.4818], ["Ga", 0.8333, 0.6667, 0.4818], ["Ga", 0.8333, 0.1667, 0.4818], ["N", 0.1667, 0.6667, 0.4683], ["N", 0.3333, 1.0, 0.4683], ["N", 0.1667, 0.1667, 0.4683], ["N", 0.3333, 0.5, 0.4683], ["N", 0.5, 0.8333, 0.4683], ["N", 0.5, 0.3333, 0.4683], ["N", 0.6667, 0.6667, 0.4683], ["N", 0.8333, 1.0, 0.4683], ["N", 0.6667, 0.1667, 0.4683], ["N", 0.8333, 0.5, 0.4683], ["N", 0.0, 0.8333, 0.4683], ["N", 1.0, 0.3333, 0.4683], ["Ga", 0.1667, 0.6667, 0.4271], ["Ga", 0.3333, 1.0, 0.4271], ["Ga", 0.1667, 0.1667, 0.4271], ["Ga", 0.3333, 0.5, 0.4271], ["Ga", 0.5, 0.8333, 0.4271], ["Ga", 0.5, 0.3333, 0.4271], ["Ga", 0.6667, 0.6667, 0.4271], ["Ga", 0.8333, 1.0, 0.4271], ["Ga", 0.6667, 0.1667, 0.4271], ["Ga", 0.8333, 0.5, 0.4271], ["Ga", 0.0, 0.8333, 0.4271], ["Ga", 1.0, 0.3333, 0.4271], ["N", 0.0, 0.5, 0.4136], ["N", 0.1667, 0.8333, 0.4136], ["N", 0.0, 0.0, 0.4136], ["N", 0.1667, 0.3333, 0.4136], ["N", 0.3333, 0.6667, 0.4136], ["N", 0.3333, 0.1667, 0.4136], ["N", 0.5, 0.5, 0.4136], ["N", 0.6667, 0.8333, 0.4136], ["N", 0.5, 0.0, 0.4136], ["N", 0.6667, 0.3333, 0.4136], ["N", 0.8333, 0.6667, 0.4136], ["N", 0.8333, 0.1667, 0.4136], ["Ga", 0.0, 0.5, 0.3723], ["Ga", 0.1667, 0.8333, 0.3723], ["Ga", 0.0, 0.0, 0.3723], ["Ga", 0.1667, 0.3333, 0.3723], ["Ga", 0.3333, 0.6667, 0.3723], ["Ga", 0.3333, 0.1667, 0.3723], ["Ga", 0.5, 0.5, 0.3723], ["Ga", 0.6667, 0.8333, 0.3723], ["Ga", 0.5, 0.0, 0.3723], ["Ga", 0.6667, 0.3333, 0.3723], ["Ga", 0.8333, 0.6667, 0.3723], ["Ga", 0.8333, 0.1667, 0.3723], ["N", 0.1667, 0.6667, 0.3588], ["N", 0.3333, 1.0, 0.3588], ["N", 0.1667, 0.1667, 0.3588], ["N", 0.3333, 0.5, 0.3588], ["N", 0.5, 0.8333, 0.3588], ["N", 0.5, 0.3333, 0.3588], ["N", 0.6667, 0.6667, 0.3588], ["N", 0.8333, 1.0, 0.3588], ["N", 0.6667, 0.1667, 0.3588], ["N", 0.8333, 0.5, 0.3588], ["N", 0.0, 0.8333, 0.3588], ["N", 1.0, 0.3333, 0.3588], ["H", 0.3333, 1.0, 0.3373], ["H", 0.1667, 0.1667, 0.3373], ["H", 0.3333, 0.5, 0.3373], ["H", 0.5, 0.8333, 0.3373], ["H", 0.6667, 0.6667, 0.3373], ["H", 0.6667, 0.1667, 0.3373], ["H", 0.8333, 0.5, 0.3373], ["H", 0.0, 0.8333, 0.3373], ["H", 1.0, 0.3333, 0.3373], ["Ga", 0.002, 0.5031, 0.9988], ["Ga", 0.1678, 0.8361, 0.9999], ["Ga", 0.9983, 0.9992, 0.0002], ["Ga", 0.1704, 0.3368, 0.0003], ["Ga", 0.3396, 0.6667, 0.9993], ["Ga", 0.3289, 0.1631, 0.0028], ["Ga", 0.5009, 0.4966, 0.0006], ["Ga", 0.6731, 0.8313, 0.0017], ["Ga", 0.5016, 0.9962, 0.0012], ["Ga", 0.6632, 0.3287, 0.0028], ["Ga", 0.8362, 0.667, 0.9991], ["Ga", 0.832, 0.1655, 0.003], ["N", 0.1727, 0.6696, 0.0122], ["N", 0.3355, 0.9983, 0.0136], ["N", 0.1646, 0.168, 0.0141], ["N", 0.3377, 0.5021, 0.0139], ["N", 0.5031, 0.8314, 0.0138], ["N", 0.4969, 0.3307, 0.0147], ["N", 0.6681, 0.6611, 0.0135], ["N", 0.8351, 0.0004, 0.0146], ["N", 0.6634, 0.163, 0.0154], ["N", 0.8325, 0.4975, 0.013], ["N", 0.001, 0.8332, 0.0141], ["N", 0.002, 0.3363, 0.0131], ["Ga", 0.1678, 0.6672, 0.0541], ["Ga", 0.3335, 0.9992, 0.0551], ["Ga", 0.1657, 0.1669, 0.0551], ["Ga", 0.3341, 0.5006, 0.0549], ["Ga", 0.5001, 0.8327, 0.055], ["Ga", 0.4996, 0.3335, 0.0556], ["Ga", 0.6672, 0.6655, 0.0548], ["Ga", 0.834, 0.9999, 0.0554], ["Ga", 0.666, 0.1659, 0.0559], ["Ga", 0.8339, 0.5004, 0.0545], ["Ga", 0.0, 0.8333, 0.0548], ["Ga", 0.0009, 0.3346, 0.0546], ["N", 0.0, 0.5, 0.0682], ["N", 0.1667, 0.8333, 0.0682], ["N", 0.0, 0.0, 0.0682], ["N", 0.1667, 0.3333, 0.0682], ["N", 0.3333, 0.6667, 0.0682], ["N", 0.3333, 0.1667, 0.0682], ["N", 0.5, 0.5, 0.0682], ["N", 0.6667, 0.8333, 0.0682], ["N", 0.5, 0.0, 0.0682], ["N", 0.6667, 0.3333, 0.0682], ["N", 0.8333, 0.6667, 0.0682], ["N", 0.8333, 0.1667, 0.0682], ["Ga", 0.0, 0.5, 0.1095], ["Ga", 0.1667, 0.8333, 0.1095], ["Ga", 0.0, 0.0, 0.1095], ["Ga", 0.1667, 0.3333, 0.1095], ["Ga", 0.3333, 0.6667, 0.1095], ["Ga", 0.3333, 0.1667, 0.1095], ["Ga", 0.5, 0.5, 0.1095], ["Ga", 0.6667, 0.8333, 0.1095], ["Ga", 0.5, 0.0, 0.1095], ["Ga", 0.6667, 0.3333, 0.1095], ["Ga", 0.8333, 0.6667, 0.1095], ["Ga", 0.8333, 0.1667, 0.1095], ["N", 0.1667, 0.6667, 0.1229], ["N", 0.3333, 1.0, 0.1229], ["N", 0.1667, 0.1667, 0.1229], ["N", 0.3333, 0.5, 0.1229], ["N", 0.5, 0.8333, 0.1229], ["N", 0.5, 0.3333, 0.1229], ["N", 0.6667, 0.6667, 0.1229], ["N", 0.8333, 1.0, 0.1229], ["N", 0.6667, 0.1667, 0.1229], ["N", 0.8333, 0.5, 0.1229], ["N", 0.0, 0.8333, 0.1229], ["N", 1.0, 0.3333, 0.1229], ["Ga", 0.1667, 0.6667, 0.1642], ["Ga", 0.3333, 1.0, 0.1642], ["Ga", 0.1667, 0.1667, 0.1642], ["Ga", 0.3333, 0.5, 0.1642], ["Ga", 0.5, 0.8333, 0.1642], ["Ga", 0.5, 0.3333, 0.1642], ["Ga", 0.6667, 0.6667, 0.1642], ["Ga", 0.8333, 1.0, 0.1642], ["Ga", 0.6667, 0.1667, 0.1642], ["Ga", 0.8333, 0.5, 0.1642], ["Ga", 0.0, 0.8333, 0.1642], ["Ga", 1.0, 0.3333, 0.1642], ["N", 0.0, 0.5, 0.1777], ["N", 0.1667, 0.8333, 0.1777], ["N", 0.0, 0.0, 0.1777], ["N", 0.1667, 0.3333, 0.1777], ["N", 0.3333, 0.6667, 0.1777], ["N", 0.3333, 0.1667, 0.1777], ["N", 0.5, 0.5, 0.1777], ["N", 0.6667, 0.8333, 0.1777], ["N", 0.5, 0.0, 0.1777], ["N", 0.6667, 0.3333, 0.1777], ["N", 0.8333, 0.6667, 0.1777], ["N", 0.8333, 0.1667, 0.1777], ["Ga", 0.0, 0.5, 0.2189], ["Ga", 0.1667, 0.8333, 0.2189], ["Ga", 0.0, 0.0, 0.2189], ["Ga", 0.1667, 0.3333, 0.2189], ["Ga", 0.3333, 0.6667, 0.2189], ["Ga", 0.3333, 0.1667, 0.2189], ["Ga", 0.5, 0.5, 0.2189], ["Ga", 0.6667, 0.8333, 0.2189], ["Ga", 0.5, 0.0, 0.2189], ["Ga", 0.6667, 0.3333, 0.2189], ["Ga", 0.8333, 0.6667, 0.2189], ["Ga", 0.8333, 0.1667, 0.2189], ["N", 0.1667, 0.6667, 0.2324], ["N", 0.3333, 1.0, 0.2324], ["N", 0.1667, 0.1667, 0.2324], ["N", 0.3333, 0.5, 0.2324], ["N", 0.5, 0.8333, 0.2324], ["N", 0.5, 0.3333, 0.2324], ["N", 0.6667, 0.6667, 0.2324], ["N", 0.8333, 1.0, 0.2324], ["N", 0.6667, 0.1667, 0.2324], ["N", 0.8333, 0.5, 0.2324], ["N", 0.0, 0.8333, 0.2324], ["N", 1.0, 0.3333, 0.2324], ["H", 0.3333, 1.0, 0.2539], ["H", 0.1667, 0.1667, 0.2539], ["H", 0.3333, 0.5, 0.2539], ["H", 0.5, 0.8333, 0.2539], ["H", 0.6667, 0.6667, 0.2539], ["H", 0.6667, 0.1667, 0.2539], ["H", 0.8333, 0.5, 0.2539], ["H", 0.0, 0.8333, 0.2539], ["H", 1.0, 0.3333, 0.2539], ["O", 0.4736, 0.2634, 0.914], ["O", 0.9751, 0.4783, 0.6275], ["Al", 0.6732, 0.5917, 0.817], ["O", 0.0225, 0.4691, 0.9], ["O", 0.7461, 0.0384, 0.7878], ["La", 0.2403, 0.2928, 0.8107], ["Al", 0.9703, 0.6696, 0.824], ["O", 0.3063, 0.1126, 0.8066], ["O", 0.268, 0.4066, 0.7155], ["O", 0.1016, 0.4843, 0.6773], ["Al", 0.0138, 0.6841, 0.9468], ["O", 0.7617, 0.9498, 0.729], ["O", 0.0652, 0.6427, 0.8509], ["O", 0.452, 0.9984, 0.7748], ["Al", 0.7284, 0.0517, 0.703], ["La", 0.5282, 0.0327, 0.8188], ["Al", 0.206, 0.9618, 0.826], ["Al", 0.2289, 0.2305, 0.7115], ["O", 0.8074, 0.1781, 0.9653], ["O", 0.998, 0.0356, 0.6298], ["O", 0.3724, 0.6889, 0.6314], ["O", 0.6811, 0.8255, 0.9635], ["O", 0.6274, 0.3264, 0.868], ["O", 0.3144, 0.1525, 0.9631], ["O", 0.2828, 0.7929, 0.6981], ["O", 0.9671, 0.0056, 0.86], ["Al", 0.8246, 0.3315, 0.6416], ["O", 0.0101, 0.5535, 0.7215], ["La", 0.8232, 0.8131, 0.9241], ["O", 0.3608, 0.1931, 0.7223], ["La", 0.6401, 0.6515, 0.708], ["O", 0.2986, 0.8703, 0.8277], ["La", 0.5819, 0.2782, 0.7052], ["O", 0.8581, 0.0245, 0.6804], ["Al", 0.3487, 0.0102, 0.6415], ["O", 0.4084, 0.0647, 0.6758], ["La", 0.0509, 0.655, 0.6609], ["O", 0.6062, 0.2763, 0.9652], ["O", 0.5715, 0.047, 0.7201], ["La", 0.3027, 0.4812, 0.6642], ["O", 0.1915, 0.3801, 0.9624], ["Al", 0.4696, 0.2953, 0.9491], ["O", 0.7081, 0.6065, 0.9024], ["La", 0.9462, 0.1985, 0.7628], ["Al", 0.1716, 0.1678, 0.6409], ["Al", 0.1361, 0.0933, 0.8781], ["O", 0.7068, 0.2184, 0.916], ["O", 0.0677, 0.1014, 0.7271], ["O", 0.8233, 0.6346, 0.6332], ["O", 0.6897, 0.8767, 0.6296], ["O", 0.3417, 0.3434, 0.7649], ["La", 0.1581, 0.4278, 0.8705], ["O", 0.489, 0.7991, 0.8066], ["O", 0.8872, 0.7962, 0.7132], ["La", 0.5566, 0.8683, 0.7597], ["La", 0.2102, 0.642, 0.7966], ["O", 0.5855, 0.6419, 0.8414], ["O", 0.4791, 0.9821, 0.6276], ["O", 0.0074, 0.0027, 0.9619], ["O", 0.822, 0.3769, 0.6766], ["Al", 0.5758, 0.9248, 0.8822], ["O", 0.0132, 0.7193, 0.9112], ["O", 0.9971, 0.2607, 0.8393], ["O", 0.4727, 0.4527, 0.9609], ["O", 0.5144, 0.6863, 0.6759], ["Al", 0.3497, 0.5017, 0.9457], ["La", 0.272, 0.0419, 0.7602], ["Al", 0.656, 0.1587, 0.9499], ["Al", 0.3042, 0.4832, 0.7496], ["O", 0.4838, 0.0207, 0.8842], ["O", 0.2042, 0.9939, 0.8615], ["O", 0.6758, 0.3418, 0.6291], ["O", 0.8619, 0.231, 0.7155], ["O", 0.2541, 0.267, 0.8642], ["O", 0.7209, 0.021, 0.8596], ["La", 0.2323, 0.8227, 0.8804], ["Al", 0.1887, 0.6949, 0.7279], ["O", 0.4384, 0.773, 0.8662], ["O", 0.6204, 0.4714, 0.6794], ["O", 0.862, 0.6813, 0.9608], ["O", 0.7653, 0.7142, 0.7893], ["O", 0.0399, 0.8459, 0.8125], ["La", 0.9012, 0.6605, 0.7559], ["Al", 0.1586, 0.014, 0.9471], ["O", 0.2964, 0.6521, 0.7481], ["O", 0.6516, 0.4664, 0.7406], ["O", 0.5269, 0.9839, 0.961], ["O", 0.8059, 0.6007, 0.8387], ["Al", 0.5248, 0.4585, 0.7654], ["O", 0.5884, 0.949, 0.6758], ["Al", 0.9163, 0.9672, 0.7113], ["O", 0.2988, 0.5381, 0.8291], ["Al", 0.9577, 0.3996, 0.7002], ["O", 0.3, 0.1304, 0.6271], ["O", 0.9988, 0.1976, 0.8957], ["O", 0.8313, 0.1771, 0.6309], ["Al", 0.5677, 0.1991, 0.894], ["O", 0.1563, 0.8522, 0.9602], ["O", 0.1495, 0.7972, 0.751], ["Al", 0.5438, 0.8375, 0.948], ["La", 0.4998, 0.449, 0.8806], ["La", 0.8535, 0.5169, 0.8829], ["O", 0.611, 0.8716, 0.9142], ["O", 0.042, 0.0988, 0.7893], ["Al", 0.4611, 0.6919, 0.8363], ["O", 0.1882, 0.8491, 0.6326], ["O", 0.9774, 0.5831, 0.7933], ["O", 0.3921, 0.6737, 0.9597], ["O", 0.501, 0.5994, 0.7515], ["Al", 0.6574, 0.4893, 0.6433], ["Al", 0.905, 0.1264, 0.8643], ["Al", 0.4442, 0.9483, 0.6934], ["O", 0.5537, 0.439, 0.8007], ["Al", 0.8422, 0.027, 0.6437], ["O", 0.155, 0.4141, 0.7749], ["Al", 0.5302, 0.8122, 0.6498], ["La", 0.9872, 0.3138, 0.934], ["O", 0.2102, 0.2179, 0.6751], ["La", 0.8616, 0.9282, 0.8145], ["O", 0.0126, 0.5347, 0.9605], ["O", 0.5109, 0.4877, 0.6292], ["O", 0.3401, 0.4837, 0.9097], ["O", 0.1344, 0.0248, 0.9119], ["O", 0.1857, 0.3208, 0.6267]]}, "structure_after_r2scan": {"lattice_angstrom": [[9.567, 5.524, 0.0], [-9.567, 5.524, 0.0], [0.0, 0.0, 47.455]], "sites_fractional": [["Ga", 0.9981, 0.4991, 0.5898], ["Ga", 0.1692, 0.8342, 0.5929], ["Ga", 0.9995, 0.0005, 0.59], ["Ga", 0.1685, 0.3348, 0.5893], ["Ga", 0.3403, 0.6716, 0.5933], ["Ga", 0.3313, 0.1637, 0.5885], ["Ga", 0.4977, 0.4984, 0.5918], ["Ga", 0.6679, 0.8343, 0.5904], ["Ga", 0.5001, 0.9996, 0.5897], ["Ga", 0.664, 0.3325, 0.5895], ["Ga", 0.8311, 0.662, 0.5946], ["Ga", 0.8337, 0.1688, 0.5897], ["N", 0.1695, 0.6674, 0.5793], ["N", 0.3304, 0.9968, 0.5763], ["N", 0.1648, 0.1649, 0.5762], ["N", 0.3351, 0.5038, 0.5778], ["N", 0.5029, 0.8339, 0.5771], ["N", 0.4976, 0.3313, 0.577], ["N", 0.6686, 0.6674, 0.5787], ["N", 0.8339, 0.0019, 0.5774], ["N", 0.668, 0.168, 0.577], ["N", 0.8318, 0.5009, 0.5769], ["N", 0.9984, 0.8306, 0.5799], ["N", 0.0006, 0.3333, 0.577], ["Ga", 0.1681, 0.6674, 0.5374], ["Ga", 0.3325, 0.999, 0.536], ["Ga", 0.1664, 0.1664, 0.5358], ["Ga", 0.3343, 0.5015, 0.5369], ["Ga", 0.5, 0.8328, 0.5365], ["Ga", 0.4998, 0.3335, 0.5362], ["Ga", 0.6675, 0.6666, 0.5373], ["Ga", 0.8332, 0.0002, 0.5362], ["Ga", 0.6666, 0.1669, 0.5361], ["Ga", 0.8331, 0.5009, 0.5365], ["Ga", 0.9995, 0.8319, 0.5376], ["Ga", 0.0002, 0.3334, 0.5361], ["N", 0.0, 0.5, 0.523], ["N", 0.1667, 0.8333, 0.523], ["N", 0.0, 0.0, 0.523], ["N", 0.1667, 0.3333, 0.523], ["N", 0.3333, 0.6667, 0.523], ["N", 0.3333, 0.1667, 0.523], ["N", 0.5, 0.5, 0.523], ["N", 0.6667, 0.8333, 0.523], ["N", 0.5, 0.0, 0.523], ["N", 0.6667, 0.3333, 0.523], ["N", 0.8333, 0.6667, 0.523], ["N", 0.8333, 0.1667, 0.523], ["Ga", 0.0, 0.5, 0.4818], ["Ga", 0.1667, 0.8333, 0.4818], ["Ga", 0.0, 0.0, 0.4818], ["Ga", 0.1667, 0.3333, 0.4818], ["Ga", 0.3333, 0.6667, 0.4818], ["Ga", 0.3333, 0.1667, 0.4818], ["Ga", 0.5, 0.5, 0.4818], ["Ga", 0.6667, 0.8333, 0.4818], ["Ga", 0.5, 0.0, 0.4818], ["Ga", 0.6667, 0.3333, 0.4818], ["Ga", 0.8333, 0.6667, 0.4818], ["Ga", 0.8333, 0.1667, 0.4818], ["N", 0.1667, 0.6667, 0.4683], ["N", 0.3333, 1.0, 0.4683], ["N", 0.1667, 0.1667, 0.4683], ["N", 0.3333, 0.5, 0.4683], ["N", 0.5, 0.8333, 0.4683], ["N", 0.5, 0.3333, 0.4683], ["N", 0.6667, 0.6667, 0.4683], ["N", 0.8333, 1.0, 0.4683], ["N", 0.6667, 0.1667, 0.4683], ["N", 0.8333, 0.5, 0.4683], ["N", 0.0, 0.8333, 0.4683], ["N", 1.0, 0.3333, 0.4683], ["Ga", 0.1667, 0.6667, 0.4271], ["Ga", 0.3333, 1.0, 0.4271], ["Ga", 0.1667, 0.1667, 0.4271], ["Ga", 0.3333, 0.5, 0.4271], ["Ga", 0.5, 0.8333, 0.4271], ["Ga", 0.5, 0.3333, 0.4271], ["Ga", 0.6667, 0.6667, 0.4271], ["Ga", 0.8333, 1.0, 0.4271], ["Ga", 0.6667, 0.1667, 0.4271], ["Ga", 0.8333, 0.5, 0.4271], ["Ga", 0.0, 0.8333, 0.4271], ["Ga", 1.0, 0.3333, 0.4271], ["N", 0.0, 0.5, 0.4136], ["N", 0.1667, 0.8333, 0.4136], ["N", 0.0, 0.0, 0.4136], ["N", 0.1667, 0.3333, 0.4136], ["N", 0.3333, 0.6667, 0.4136], ["N", 0.3333, 0.1667, 0.4136], ["N", 0.5, 0.5, 0.4136], ["N", 0.6667, 0.8333, 0.4136], ["N", 0.5, 0.0, 0.4136], ["N", 0.6667, 0.3333, 0.4136], ["N", 0.8333, 0.6667, 0.4136], ["N", 0.8333, 0.1667, 0.4136], ["Ga", 0.0, 0.5, 0.3723], ["Ga", 0.1667, 0.8333, 0.3723], ["Ga", 0.0, 0.0, 0.3723], ["Ga", 0.1667, 0.3333, 0.3723], ["Ga", 0.3333, 0.6667, 0.3723], ["Ga", 0.3333, 0.1667, 0.3723], ["Ga", 0.5, 0.5, 0.3723], ["Ga", 0.6667, 0.8333, 0.3723], ["Ga", 0.5, 0.0, 0.3723], ["Ga", 0.6667, 0.3333, 0.3723], ["Ga", 0.8333, 0.6667, 0.3723], ["Ga", 0.8333, 0.1667, 0.3723], ["N", 0.1667, 0.6667, 0.3588], ["N", 0.3333, 1.0, 0.3588], ["N", 0.1667, 0.1667, 0.3588], ["N", 0.3333, 0.5, 0.3588], ["N", 0.5, 0.8333, 0.3588], ["N", 0.5, 0.3333, 0.3588], ["N", 0.6667, 0.6667, 0.3588], ["N", 0.8333, 1.0, 0.3588], ["N", 0.6667, 0.1667, 0.3588], ["N", 0.8333, 0.5, 0.3588], ["N", 0.0, 0.8333, 0.3588], ["N", 1.0, 0.3333, 0.3588], ["H", 0.3333, 1.0, 0.3373], ["H", 0.1667, 0.1667, 0.3373], ["H", 0.3333, 0.5, 0.3373], ["H", 0.5, 0.8333, 0.3373], ["H", 0.6667, 0.6667, 0.3373], ["H", 0.6667, 0.1667, 0.3373], ["H", 0.8333, 0.5, 0.3373], ["H", 0.0, 0.8333, 0.3373], ["H", 1.0, 0.3333, 0.3373], ["Ga", 0.0008, 0.5049, 0.9991], ["Ga", 0.1664, 0.8367, 0.9995], ["Ga", 0.9968, 0.9994, 0.0006], ["Ga", 0.1696, 0.3377, 0.0003], ["Ga", 0.3392, 0.6678, 0.9989], ["Ga", 0.3279, 0.1639, 0.0025], ["Ga", 0.4999, 0.4974, 0.0003], ["Ga", 0.6729, 0.8327, 0.0009], ["Ga", 0.5016, 0.9977, 0.0006], ["Ga", 0.6618, 0.3296, 0.0023], ["Ga", 0.8345, 0.6682, 0.999], ["Ga", 0.8317, 0.1677, 0.002], ["N", 0.1726, 0.6711, 0.0121], ["N", 0.335, 0.9989, 0.0133], ["N", 0.1642, 0.1691, 0.0143], ["N", 0.3374, 0.5036, 0.0138], ["N", 0.5027, 0.8327, 0.0135], ["N", 0.4959, 0.3316, 0.0146], ["N", 0.6668, 0.6625, 0.0134], ["N", 0.8335, 0.0021, 0.0144], ["N", 0.6631, 0.1643, 0.0151], ["N", 0.8307, 0.4983, 0.0131], ["N", 0.0004, 0.8332, 0.0143], ["N", 0.0015, 0.3378, 0.0131], ["Ga", 0.168, 0.6676, 0.0539], ["Ga", 0.3335, 0.9992, 0.0547], ["Ga", 0.1656, 0.1671, 0.055], ["Ga", 0.3341, 0.5008, 0.0547], ["Ga", 0.5001, 0.8329, 0.0546], ["Ga", 0.4995, 0.3336, 0.0553], ["Ga", 0.667, 0.6657, 0.0545], ["Ga", 0.8336, 0.0003, 0.0551], ["Ga", 0.6659, 0.166, 0.0555], ["Ga", 0.8334, 0.5004, 0.0544], ["Ga", 0.9999, 0.8331, 0.0547], ["Ga", 0.0006, 0.3345, 0.0544], ["N", 0.0, 0.5, 0.0682], ["N", 0.1667, 0.8333, 0.0682], ["N", 0.0, 0.0, 0.0682], ["N", 0.1667, 0.3333, 0.0682], ["N", 0.3333, 0.6667, 0.0682], ["N", 0.3333, 0.1667, 0.0682], ["N", 0.5, 0.5, 0.0682], ["N", 0.6667, 0.8333, 0.0682], ["N", 0.5, 0.0, 0.0682], ["N", 0.6667, 0.3333, 0.0682], ["N", 0.8333, 0.6667, 0.0682], ["N", 0.8333, 0.1667, 0.0682], ["Ga", 0.0, 0.5, 0.1095], ["Ga", 0.1667, 0.8333, 0.1095], ["Ga", 0.0, 0.0, 0.1095], ["Ga", 0.1667, 0.3333, 0.1095], ["Ga", 0.3333, 0.6667, 0.1095], ["Ga", 0.3333, 0.1667, 0.1095], ["Ga", 0.5, 0.5, 0.1095], ["Ga", 0.6667, 0.8333, 0.1095], ["Ga", 0.5, 0.0, 0.1095], ["Ga", 0.6667, 0.3333, 0.1095], ["Ga", 0.8333, 0.6667, 0.1095], ["Ga", 0.8333, 0.1667, 0.1095], ["N", 0.1667, 0.6667, 0.1229], ["N", 0.3333, 1.0, 0.1229], ["N", 0.1667, 0.1667, 0.1229], ["N", 0.3333, 0.5, 0.1229], ["N", 0.5, 0.8333, 0.1229], ["N", 0.5, 0.3333, 0.1229], ["N", 0.6667, 0.6667, 0.1229], ["N", 0.8333, 1.0, 0.1229], ["N", 0.6667, 0.1667, 0.1229], ["N", 0.8333, 0.5, 0.1229], ["N", 0.0, 0.8333, 0.1229], ["N", 1.0, 0.3333, 0.1229], ["Ga", 0.1667, 0.6667, 0.1642], ["Ga", 0.3333, 1.0, 0.1642], ["Ga", 0.1667, 0.1667, 0.1642], ["Ga", 0.3333, 0.5, 0.1642], ["Ga", 0.5, 0.8333, 0.1642], ["Ga", 0.5, 0.3333, 0.1642], ["Ga", 0.6667, 0.6667, 0.1642], ["Ga", 0.8333, 1.0, 0.1642], ["Ga", 0.6667, 0.1667, 0.1642], ["Ga", 0.8333, 0.5, 0.1642], ["Ga", 0.0, 0.8333, 0.1642], ["Ga", 1.0, 0.3333, 0.1642], ["N", 0.0, 0.5, 0.1777], ["N", 0.1667, 0.8333, 0.1777], ["N", 0.0, 0.0, 0.1777], ["N", 0.1667, 0.3333, 0.1777], ["N", 0.3333, 0.6667, 0.1777], ["N", 0.3333, 0.1667, 0.1777], ["N", 0.5, 0.5, 0.1777], ["N", 0.6667, 0.8333, 0.1777], ["N", 0.5, 0.0, 0.1777], ["N", 0.6667, 0.3333, 0.1777], ["N", 0.8333, 0.6667, 0.1777], ["N", 0.8333, 0.1667, 0.1777], ["Ga", 0.0, 0.5, 0.2189], ["Ga", 0.1667, 0.8333, 0.2189], ["Ga", 0.0, 0.0, 0.2189], ["Ga", 0.1667, 0.3333, 0.2189], ["Ga", 0.3333, 0.6667, 0.2189], ["Ga", 0.3333, 0.1667, 0.2189], ["Ga", 0.5, 0.5, 0.2189], ["Ga", 0.6667, 0.8333, 0.2189], ["Ga", 0.5, 0.0, 0.2189], ["Ga", 0.6667, 0.3333, 0.2189], ["Ga", 0.8333, 0.6667, 0.2189], ["Ga", 0.8333, 0.1667, 0.2189], ["N", 0.1667, 0.6667, 0.2324], ["N", 0.3333, 1.0, 0.2324], ["N", 0.1667, 0.1667, 0.2324], ["N", 0.3333, 0.5, 0.2324], ["N", 0.5, 0.8333, 0.2324], ["N", 0.5, 0.3333, 0.2324], ["N", 0.6667, 0.6667, 0.2324], ["N", 0.8333, 1.0, 0.2324], ["N", 0.6667, 0.1667, 0.2324], ["N", 0.8333, 0.5, 0.2324], ["N", 0.0, 0.8333, 0.2324], ["N", 1.0, 0.3333, 0.2324], ["H", 0.3333, 1.0, 0.2539], ["H", 0.1667, 0.1667, 0.2539], ["H", 0.3333, 0.5, 0.2539], ["H", 0.5, 0.8333, 0.2539], ["H", 0.6667, 0.6667, 0.2539], ["H", 0.6667, 0.1667, 0.2539], ["H", 0.8333, 0.5, 0.2539], ["H", 0.0, 0.8333, 0.2539], ["H", 1.0, 0.3333, 0.2539], ["O", 0.4605, 0.258, 0.9137], ["O", 0.9705, 0.4754, 0.6279], ["Al", 0.6645, 0.5833, 0.8176], ["O", 0.0537, 0.51, 0.9015], ["O", 0.746, 0.0194, 0.7871], ["La", 0.2356, 0.2795, 0.8117], ["Al", 0.9564, 0.6475, 0.8235], ["O", 0.3003, 0.0941, 0.81], ["O", 0.2579, 0.3919, 0.7161], ["O", 0.0925, 0.4732, 0.6774], ["Al", 0.007, 0.6869, 0.9466], ["O", 0.7493, 0.9301, 0.7276], ["O", 0.0511, 0.6138, 0.8494], ["O", 0.4471, 0.9957, 0.7749], ["Al", 0.7206, 0.0397, 0.7029], ["La", 0.51, 0.0222, 0.8197], ["Al", 0.1915, 0.9397, 0.8278], ["Al", 0.2191, 0.2158, 0.7117], ["O", 0.8099, 0.19, 0.9646], ["O", 0.9938, 0.0319, 0.6295], ["O", 0.3769, 0.6855, 0.6316], ["O", 0.6802, 0.8279, 0.9628], ["O", 0.6129, 0.3204, 0.8676], ["O", 0.31, 0.1531, 0.9632], ["O", 0.2743, 0.779, 0.6979], ["O", 0.9503, 0.9978, 0.8639], ["Al", 0.821, 0.3267, 0.642], ["O", 0.0032, 0.546, 0.7209], ["La", 0.8211, 0.8112, 0.922], ["O", 0.3484, 0.1759, 0.7225], ["La", 0.6337, 0.6362, 0.7102], ["O", 0.2825, 0.8474, 0.8288], ["La", 0.5716, 0.2638, 0.7067], ["O", 0.8529, 0.0185, 0.6801], ["Al", 0.3431, 0.0065, 0.6418], ["O", 0.3981, 0.0519, 0.6763], ["La", 0.0431, 0.6503, 0.6628], ["O", 0.6026, 0.2781, 0.9648], ["O", 0.5642, 0.0336, 0.7196], ["La", 0.2944, 0.4709, 0.6658], ["O", 0.1903, 0.383, 0.9626], ["Al", 0.4646, 0.2951, 0.9486], ["O", 0.6971, 0.5976, 0.9015], ["La", 0.9444, 0.1824, 0.7631], ["Al", 0.1661, 0.1631, 0.641], ["Al", 0.1266, 0.0752, 0.8779], ["O", 0.6996, 0.227, 0.9152], ["O", 0.0569, 0.0863, 0.7267], ["O", 0.8183, 0.6303, 0.6335], ["O", 0.6887, 0.8698, 0.6297], ["O", 0.3323, 0.3242, 0.7651], ["La", 0.1404, 0.4179, 0.8687], ["O", 0.4749, 0.788, 0.8063], ["O", 0.8812, 0.7834, 0.7115], ["La", 0.5492, 0.8602, 0.7602], ["La", 0.2014, 0.6267, 0.7967], ["O", 0.5928, 0.653, 0.8413], ["O", 0.4797, 0.9965, 0.6268], ["O", 0.0028, 0.0008, 0.9628], ["O", 0.814, 0.3657, 0.6771], ["Al", 0.5675, 0.9219, 0.8815], ["O", 0.9954, 0.7212, 0.9113], ["O", 0.9903, 0.242, 0.8366], ["O", 0.4696, 0.4533, 0.9607], ["O", 0.5122, 0.6703, 0.6768], ["Al", 0.3475, 0.5022, 0.9452], ["La", 0.2577, 0.0331, 0.7621], ["Al", 0.656, 0.1637, 0.949], ["Al", 0.2953, 0.4686, 0.7502], ["O", 0.4734, 0.0147, 0.8843], ["O", 0.1799, 0.962, 0.8635], ["O", 0.6746, 0.3398, 0.629], ["O", 0.8546, 0.2189, 0.7161], ["O", 0.2383, 0.249, 0.8646], ["O", 0.7057, 0.0158, 0.8573], ["La", 0.2176, 0.7871, 0.8804], ["Al", 0.182, 0.6848, 0.7283], ["O", 0.4319, 0.7672, 0.8661], ["O", 0.6154, 0.4597, 0.6802], ["O", 0.8554, 0.6809, 0.9609], ["O", 0.7584, 0.6989, 0.7894], ["O", 0.0273, 0.8259, 0.8135], ["La", 0.8956, 0.6487, 0.756], ["Al", 0.1528, 0.0157, 0.9473], ["O", 0.2861, 0.6372, 0.7482], ["O", 0.6402, 0.4497, 0.7427], ["O", 0.5291, 0.9879, 0.9605], ["O", 0.7939, 0.5818, 0.8389], ["Al", 0.5139, 0.4447, 0.7671], ["O", 0.5799, 0.9349, 0.6753], ["Al", 0.9064, 0.953, 0.7104], ["O", 0.2995, 0.5279, 0.8303], ["Al", 0.9492, 0.3879, 0.7006], ["O", 0.2931, 0.1254, 0.627], ["O", 0.9606, 0.2164, 0.8938], ["O", 0.8282, 0.173, 0.6306], ["Al", 0.5542, 0.1935, 0.8937], ["O", 0.152, 0.8533, 0.9599], ["O", 0.1434, 0.787, 0.7515], ["Al", 0.544, 0.8399, 0.9473], ["La", 0.4858, 0.4414, 0.8795], ["La", 0.8396, 0.5071, 0.8838], ["O", 0.6083, 0.8728, 0.9134], ["O", 0.0417, 0.0787, 0.7891], ["Al", 0.4577, 0.6877, 0.8362], ["O", 0.1843, 0.8426, 0.6327], ["O", 0.965, 0.5646, 0.7927], ["O", 0.3909, 0.6756, 0.9591], ["O", 0.4894, 0.5838, 0.7528], ["Al", 0.6536, 0.4836, 0.6442], ["Al", 0.8893, 0.1205, 0.8632], ["Al", 0.4359, 0.935, 0.693], ["O", 0.532, 0.4308, 0.8034], ["Al", 0.8383, 0.0231, 0.6437], ["O", 0.1499, 0.4008, 0.7757], ["Al", 0.5325, 0.7947, 0.6512], ["La", 0.9934, 0.3355, 0.9338], ["O", 0.2028, 0.2086, 0.6753], ["La", 0.8536, 0.9154, 0.8153], ["O", 0.0095, 0.5408, 0.961], ["O", 0.5092, 0.4836, 0.6294], ["O", 0.331, 0.4786, 0.9094], ["O", 0.1171, 0.0302, 0.9132], ["O", 0.1828, 0.3173, 0.6269]]}, "definitions": "The barrier for holes is the channel's valence edge less the insulator's, and that for electrons is the insulator's conduction edge less the channel's. By our own rule, the glass's valence edge passes over one filled level for every 20 anions, which in oxides usually puts it 0.2 to 0.7 eV under the highest, and with nitrogen can put it further. Its conduction edge passes over up to as many empty levels that are spread over fewer than ten atoms.", "run_times": ["r²SCAN and HSE06 on the channel's crystal (4 atoms): 11 s on 16 vCPUs (Intel Xeon).", "melt, quench and vibrations of the glass with PET-MAD, 6 runs (105 atoms): 1,071 to 1,302 s each on 4 vCPUs (Intel Xeon).", "r²SCAN relaxation of the glass in the DFT code, 6 runs (105 atoms): 210 to 512 s each on 16 vCPUs (AMD EPYC, Intel Xeon).", "levels of the glass in the DFT code, once with HSE06 and twice with dielectric-dependent PBE0, 6 runs (105 atoms): 208 to 375 s each on 16 vCPUs (AMD EPYC).", "melt and quench of the insulator on the channel with PET-MAD, 10 runs (292 atoms): 674 to 2,848 s each on 16 vCPUs (AMD EPYC, Intel Xeon).", "r²SCAN relaxation of the stack in the DFT code, 10 runs (382 atoms): 507 to 1,416 s each on 16 vCPUs (AMD EPYC, Intel Xeon)."]}